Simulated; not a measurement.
{"formula": "Ta4CoNi", "space_group": "I422", "property": "relaxed structure and formation energy", "method": {"name": "r²SCAN", "program": "our DFT code", "known_error": "On alloys and other crystals with few anions or none in our tests, it missed measured formation enthalpies by 0.05 eV per atom and volumes by 1.5% on average. Its competing phases and elements may have used any of our builds. Put on one zero, their energies agreed within 0.13 meV per atom in nine of ten, but about one magnetic run in fifty ended in another state."}, "notes": ["A learned potential took the relaxation's first steps, and DFT finished it. No distortion of lower symmetry was looked for, except any that an order of spins or orbitals brings, so the crystal may be unstable against one.", "The values with spin–orbit coupling rest on a further run, with no atom moved. All the others leave it out. In our tests on six compounds, our DFT code and VASP differed by 0.01 eV per atom on average in the coupling's effect on the formation energy.", "The hull is built from a list of measured and predicted phases of these elements, in the same method. Most of those were relaxed by a learned potential and then loosely by DFT, which in a few left the potential's cell as it was.", "In our tests the cohesive energies of 22 transition metals missed by 0.4 eV per atom on average, and a compound carries its elements' errors in proportion.", "The states at the Fermi level are averaged over about 0.1 eV.", "The formation energy is relative to bcc Ta, ferromagnetic fcc Co (lower in r²SCAN than its usual form) and ferromagnetic fcc Ni.", "Our list of phases has no other structure of this formula, so none was compared.", "The relaxed crystal is itself among the listed phases, one from the Materials Project.", "r²SCAN puts the magnetic metals Cr, Fe and Co too low in energy beside many of their compounds, so one that has been made can seem unstable, most of all where that element is among its competing phases. In our tests, the formation energies of CoSb, Co₂P, Zr₂Co, HfCo₂, FeGe, FeSi and Cr₃Si lay about 0.1 to 0.2 eV per atom above measured ones, but those of Pt's alloys with Cr or Fe (CrPt₃, FePt, FePt₃ and Fe₃Pt) lay about as far below."], "structure": {"cell": {"a": 6.134, "c": 4.902}, "sites": [["Ta", "8j", 0.1602, 0.6602, 0.25], ["Co", "2a", 0, 0, 0], ["Ni", "2b", 0, 0, 0.5]], "relaxed_in": "r²SCAN", "before_relaxation": {"source": "a calculated one from the Materials Project", "space_group": "I422", "cell": {"a": 6.137, "c": 4.906}, "sites": [["Ta", "8j", 0.1602, 0.6602, 0.25], ["Co", "2a", 0, 0, 0], ["Ni", "2b", 0, 0, 0.5]]}}, "values": {"formation_energy_eV_per_atom": -0.219, "energy_above_hull_meV_per_atom": 0, "cohesive_energy_eV_per_atom": 7.09, "band_gap_eV": 0.0, "states_at_fermi_level_per_eV_per_atom": 0.96, "unenhanced_sommerfeld_coefficient_mJ_per_K2_per_mol_of_atoms": 2.26, "density_g_per_cm3": 15.15, "volume_Å3_per_atom": 15.37, "magnetic_order": "none", "formation_energy_with_spin_orbit_eV_per_atom": -0.232, "band_gap_with_spin_orbit_eV": 0.0, "states_at_fermi_level_with_spin_orbit_per_eV_per_atom": 0.87, "dimensions_of_bonding": 3, "is_polar": false, "nearest_neighbours_Å": {"Co–Ni": 2.45, "Ta–Co": 2.61}, "neighbours": {"Ta": "2 Co at 2.61 Å, 2 Ni at 2.61 Å and 11 Ta at 2.78 to 3.26 Å", "Co": "2 Ni at 2.45 Å and 8 Ta at 2.61 Å", "Ni": "2 Co at 2.45 Å and 8 Ta at 2.61 Å"}, "lowest_mixture_of_other_formulas": [{"formula": "Ta2Co", "space_group": "I4/mcm", "share_of_atoms": 0.5, "formation_energy_eV_per_atom": -0.18, "structure_is_from": "the Materials Project"}, {"formula": "Ta2Ni", "space_group": "I4/mcm", "share_of_atoms": 0.5, "formation_energy_eV_per_atom": -0.253, "structure_is_from": "the Materials Project"}], "energy_above_that_mixture_meV_per_atom": -3}, "notes_on_the_results": {"notes": ["No lower state came from starting with parallel or opposed spins."]}, "run_times": {"relaxation_and_ground_state": ["The learned potential PET-OMat, first guess at the structure, which DFT may not use (6 atoms): 11 s on 4 vCPUs (AMD EPYC).", "Our DFT code, r²SCAN single point, 8 runs (6 atoms): from 7 s (7×7×7 k-mesh, light settings) to 20 s (10×10×10 k-mesh) on 4 vCPUs, summing to 92 s.", "Our DFT code, r²SCAN single point, 2 runs (6 atoms, 7×7×7 k-mesh, spin-polarised, light settings): 7 to 9 s each on 16 vCPUs (Intel Xeon).", "Our DFT code, r²SCAN single point (6 atoms, 7×7×7 k-mesh, spin-polarised, light settings): 3 s on one H100 GPU.", "Our DFT code, r²SCAN relaxation (6 atoms, 8×8×8 k-mesh, 6 steps): 28 s on 16 vCPUs (Intel Xeon).", "Our DFT code, r²SCAN single point with band energies (6 atoms, 8×8×8 k-mesh, bands at 248 k-points): 37 s on 4 vCPUs (Intel Xeon Platinum 8488C).", "Our DFT code, r²SCAN single point with density of states (6 atoms, 6×6×6 k-mesh, 12×12×12 k-mesh for the density of states): 6 s on 16 vCPUs (Intel Xeon).", "Our DFT code, r²SCAN+SOC single point with density of states (6 atoms, 6×6×6 k-mesh, 12×12×12 k-mesh for the density of states): 59 s on 16 vCPUs (Intel Xeon).", "Together these used 38 vCPU-minutes and 3 s of an H100."]}}